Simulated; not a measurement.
{"series": "The cleavage of L1₀ CuAu", "what_changes": "the plane", "about": "These values are gathered from the members' own records, and the series may have further members that aren't given here. A pair of members is compared in the methods that have both. The methods disagree on it if two put it in opposite orders, each by more than any stated margin, and it's otherwise too close to tell if one is within that margin. Signs are counted likewise. A percentage is null where the mean size is within the margin. Agreement between methods doesn't show that they're right.", "quantities": [{"quantity": "the lowest relaxed work of separation, in J/m²", "methods_and_checks": ["The work of separation is the energy to part the crystal at a cut, per unit area, and so is the sum of the two new faces' energies. The rigid one moves the two sides apart with no atom relaxed, and the traction is its slope with the opening. r²SCAN relaxed a member in VASP 6.6.1 (a patched build), and any other functional is a single point on its structures, strained to its own lattice but for HSE06 and r²SCAN+rVV10. The main method missed its check against published measurements, most of them taken from abstracts or at second hand: Griffith's toughness was off by 64% (1.3 MPa√m) at the median of 12 measured planes of metallic crystals, and too low in 9, as plastic flow adds to the real one, and the order was right in 60% of the pairs whose measurements differ by over 30%. The plane of lowest toughness was one that is seen to cleave most readily in 36 of 47 crystals."], "members": [{"member": "(0 0 1)", "r2SCAN": 2.81, "PBEsol": 3.04, "RPBE": 1.936, "r2SCAN+rVV10": 3.44}, {"member": "(1 1 0)", "r2SCAN": 2.53, "PBEsol": 2.84, "RPBE": 1.731, "r2SCAN+rVV10": 3.2}, {"member": "(1 1 1)", "r2SCAN": 2.23, "PBEsol": 2.47, "RPBE": 1.493, "r2SCAN+rVV10": 2.86}, {"member": "(1 0 0)", "r2SCAN": 2.55, "PBEsol": 2.85, "RPBE": 1.737, "r2SCAN+rVV10": 3.17}], "agreement": {"margin": 0.03, "all methods": {"on_each_member's_sign": {"agree": 4, "disagree": 0}, "on_each_pair's_order": {"agree": 5, "disagree": 0, "too_close_to_tell": 1}}, "PBEsol against r2SCAN": {"on_each_member's_sign": {"agree": 4, "disagree": 0}, "on_each_pair's_order": {"agree": 5, "disagree": 0, "too_close_to_tell": 1}, "mean_difference": 0.27, "mean_absolute_difference_as_percent_of_the_mean_size": 10.7, "mean_absolute_difference_in_changes_between_members_as_percent_of_their_mean_size": 17.0}, "RPBE against r2SCAN": {"on_each_member's_sign": {"agree": 4, "disagree": 0}, "on_each_pair's_order": {"agree": 5, "disagree": 0, "too_close_to_tell": 1}, "mean_difference": -0.806, "mean_absolute_difference_as_percent_of_the_mean_size": 31.8, "mean_absolute_difference_in_changes_between_members_as_percent_of_their_mean_size": 24.1}, "r2SCAN+rVV10 against r2SCAN": {"on_each_member's_sign": {"agree": 4, "disagree": 0}, "on_each_pair's_order": {"agree": 5, "disagree": 0, "too_close_to_tell": 1}, "mean_difference": 0.638, "mean_absolute_difference_as_percent_of_the_mean_size": 25.2, "mean_absolute_difference_in_changes_between_members_as_percent_of_their_mean_size": 8.5}}}, {"quantity": "the rigid work of separation, in J/m²", "methods_and_checks": ["The work of separation is the energy to part the crystal at a cut, per unit area, and so is the sum of the two new faces' energies. The rigid one moves the two sides apart with no atom relaxed, and the traction is its slope with the opening. r²SCAN relaxed a member in VASP 6.6.1 (a patched build), and any other functional is a single point on its structures, strained to its own lattice but for HSE06 and r²SCAN+rVV10. The main method missed its check against published measurements, most of them taken from abstracts or at second hand: Griffith's toughness was off by 64% (1.3 MPa√m) at the median of 12 measured planes of metallic crystals, and too low in 9, as plastic flow adds to the real one, and the order was right in 60% of the pairs whose measurements differ by over 30%. The plane of lowest toughness was one that is seen to cleave most readily in 36 of 47 crystals."], "members": [{"member": "(0 0 1)", "r2SCAN": 2.86, "PBEsol": 3.08, "RPBE": 1.97, "r2SCAN+rVV10": 3.49}, {"member": "(1 1 0)", "r2SCAN": 2.92, "PBEsol": 3.21, "RPBE": 2.02, "r2SCAN+rVV10": 3.57}, {"member": "(1 1 1)", "r2SCAN": 2.27, "PBEsol": 2.51, "RPBE": 1.531, "r2SCAN+rVV10": 2.9}, {"member": "(1 0 0)", "r2SCAN": 2.58, "PBEsol": 2.88, "RPBE": 1.768, "r2SCAN+rVV10": 3.22}], "agreement": {"margin": 0.03, "all methods": {"on_each_member's_sign": {"agree": 4, "disagree": 0}, "on_each_pair's_order": {"agree": 6, "disagree": 0}}, "PBEsol against r2SCAN": {"on_each_member's_sign": {"agree": 4, "disagree": 0}, "on_each_pair's_order": {"agree": 6, "disagree": 0}, "mean_difference": 0.262, "mean_absolute_difference_as_percent_of_the_mean_size": 9.9, "mean_absolute_difference_in_changes_between_members_as_percent_of_their_mean_size": 13.0}, "RPBE against r2SCAN": {"on_each_member's_sign": {"agree": 4, "disagree": 0}, "on_each_pair's_order": {"agree": 6, "disagree": 0}, "mean_difference": -0.835, "mean_absolute_difference_as_percent_of_the_mean_size": 31.4, "mean_absolute_difference_in_changes_between_members_as_percent_of_their_mean_size": 25.2}, "r2SCAN+rVV10 against r2SCAN": {"on_each_member's_sign": {"agree": 4, "disagree": 0}, "on_each_pair's_order": {"agree": 6, "disagree": 0}, "mean_difference": 0.638, "mean_absolute_difference_as_percent_of_the_mean_size": 24.0, "mean_absolute_difference_in_changes_between_members_as_percent_of_their_mean_size": 3.1}}}, {"quantity": "the peak of the rigid traction, in GPa", "methods_and_checks": ["The work of separation is the energy to part the crystal at a cut, per unit area, and so is the sum of the two new faces' energies. The rigid one moves the two sides apart with no atom relaxed, and the traction is its slope with the opening. r²SCAN relaxed a member in VASP 6.6.1 (a patched build), and any other functional is a single point on its structures, strained to its own lattice but for HSE06 and r²SCAN+rVV10. The main method missed its check against published measurements, most of them taken from abstracts or at second hand: Griffith's toughness was off by 64% (1.3 MPa√m) at the median of 12 measured planes of metallic crystals, and too low in 9, as plastic flow adds to the real one, and the order was right in 60% of the pairs whose measurements differ by over 30%. The plane of lowest toughness was one that is seen to cleave most readily in 36 of 47 crystals."], "members": [{"member": "(0 0 1)", "r2SCAN": 19.0, "PBEsol": 21.0, "RPBE": 14.6, "r2SCAN+rVV10": 20.9}, {"member": "(1 1 0)", "r2SCAN": 17.2, "PBEsol": 19.5, "RPBE": 13.3, "r2SCAN+rVV10": 19.1}, {"member": "(1 1 1)", "r2SCAN": 16.3, "PBEsol": 19.0, "RPBE": 13.0, "r2SCAN+rVV10": 18.3}, {"member": "(1 0 0)", "r2SCAN": 18.3, "PBEsol": 20.9, "RPBE": 14.4, "r2SCAN+rVV10": 20.3}], "agreement": {"margin": 0.3, "all methods": {"on_each_member's_sign": {"agree": 4, "disagree": 0}, "on_each_pair's_order": {"agree": 4, "disagree": 0, "too_close_to_tell": 2}}, "PBEsol against r2SCAN": {"on_each_member's_sign": {"agree": 4, "disagree": 0}, "on_each_pair's_order": {"agree": 5, "disagree": 0, "too_close_to_tell": 1}, "mean_difference": 2.4, "mean_absolute_difference_as_percent_of_the_mean_size": 13.6, "mean_absolute_difference_in_changes_between_members_as_percent_of_their_mean_size": 26.1}, "RPBE against r2SCAN": {"on_each_member's_sign": {"agree": 4, "disagree": 0}, "on_each_pair's_order": {"agree": 4, "disagree": 0, "too_close_to_tell": 2}, "mean_difference": -3.88, "mean_absolute_difference_as_percent_of_the_mean_size": 21.9, "mean_absolute_difference_in_changes_between_members_as_percent_of_their_mean_size": 35.9}, "r2SCAN+rVV10 against r2SCAN": {"on_each_member's_sign": {"agree": 4, "disagree": 0}, "on_each_pair's_order": {"agree": 6, "disagree": 0}, "mean_difference": 1.95, "mean_absolute_difference_as_percent_of_the_mean_size": 11.0, "mean_absolute_difference_in_changes_between_members_as_percent_of_their_mean_size": 4.3}}}, {"quantity": "Griffith's toughness at its least, in MPa√m", "methods_and_checks": ["The work of separation is the energy to part the crystal at a cut, per unit area, and so is the sum of the two new faces' energies. The rigid one moves the two sides apart with no atom relaxed, and the traction is its slope with the opening. r²SCAN relaxed a member in VASP 6.6.1 (a patched build), and any other functional is a single point on its structures, strained to its own lattice but for HSE06 and r²SCAN+rVV10. The main method missed its check against published measurements, most of them taken from abstracts or at second hand: Griffith's toughness was off by 64% (1.3 MPa√m) at the median of 12 measured planes of metallic crystals, and too low in 9, as plastic flow adds to the real one, and the order was right in 60% of the pairs whose measurements differ by over 30%. The plane of lowest toughness was one that is seen to cleave most readily in 36 of 47 crystals."], "members": [{"member": "(0 0 1)", "r2SCAN": 0.442}, {"member": "(1 1 0)", "r2SCAN": 0.425}, {"member": "(1 1 1)", "r2SCAN": 0.397}, {"member": "(1 0 0)", "r2SCAN": 0.447}]}]}